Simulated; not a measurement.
{"material": "amorphous SiO₂/largely crystalline HfO₂ with an oxide layer of 75% Ta and 25% Sn", "family": "dipole layers between amorphous silica and largely crystalline hafnia", "design": {"dopant": "Ta", "codopant": "Sn", "share": 25}, "added_cations_1e14_per_cm2": {"Sn": 1.81, "Ta": 5.44}, "method": "Learned potentials made this structure. NEP89 quenched the two films, and PET-MAD relaxed them, and then, with every mass set to 25 u, melted the middle of the stack at 5000 K, held it at 3200 K for 4.5 ps, cooled it to 1400 K in 9 ps and then to 100 K, and relaxed it. r²SCAN at 500 eV (PAW, Γ point, dipole correction) then relaxed it for up to 12 steps, towards 0.12 eV/Å. Atoms tagged 0 stayed where the potentials put them, and those tagged 2 moved as one body. The undoped stacks' and crystalline oxides' values were calculated beforehand in the DFT code, with the same PAW files. A threshold shift is the vacuum step of a blank, which is the same stack with a layer of HfO₂, less this stack's.", "check_against_measurements": "This method missed its check: for six elements, differences between mean shifts were 0.32 V off, where 0.25 was allowed and predicting no change gives 0.44. That supports a large change's direction, and not its size. The other quantities are unchecked. No measured shift was compared for Sn.", "limits": "There is no silicon channel, gate metal or fixed charge, and the layer was put at the interface by hand. The potentials have no explicit long-range electrostatics. PET-MAD's energies favour large dipoles more than r²SCAN's do, so it probably exaggerates differences between layers. The slab's free faces can set its gap. The melt's height is fixed by an assumed volume for each oxide, which the added thickness mostly repeats.", "note": "This is one small glass. Its step scatters from glass to glass by 0.6 to 1.2 V, depending on the layer, so only the mean of many is a prediction. A state's shares are as the DFT code divides it among the atoms, and another division would give other shares.", "zero_of_the_shifts": "The blank only adds HfO₂ to HfO₂, which should shift nothing, yet its vacuum step lies 0.26 ± 0.05 V from that of the stack with no layer, for an unknown cause. So the zero of these shifts is unsure by about that much, and those from the blank were mostly more negative than the measured ones. This layer's mean shift is negative from the blank and positive from the stack with no layer, so the calculation doesn't show which way it moves a threshold.", "threshold_shift_of_all_cells_V": {"mean": -0.155, "standard_error": 0.073, "cells": 118, "mean_from_the_stack_with_no_layer": 0.145}, "r2SCAN": {"vacuum_step_hafnia_less_silica_eV": -1.939, "slab_gap_eV": 3.585, "highest_filled_state_shares": {"Si": 0.0, "O": 0.95, "Hf": 0.05, "Ta": 0.0, "Sn": 0.0}, "lowest_empty_state_shares": {"Si": 0.04, "O": 0.54, "Hf": 0.0, "Ta": 0.06, "Sn": 0.35}, "threshold_shift_V": -0.366, "largest_force_left_eV_per_angstrom": 0.155, "dopants": {"Sn": {"effective_coordination_number": 4.61, "oxygen_bond_angstrom": 1.991, "share_of_its_oxygens_on_Si": 0.56, "share_of_its_oxygens_on_Hf": 0.0}, "Ta": {"effective_coordination_number": 5.06, "oxygen_bond_angstrom": 1.936, "share_of_its_oxygens_on_Si": 0.42, "share_of_its_oxygens_on_Hf": 0.31}}, "Si_O_Si_bridges": 40, "oxygens_on_one_Si": 16, "O_O_bonds": 0}, "structure_from_the_learned_potentials": {"cell_angstrom": [10.5, 10.5, 30.0], "elements": "Si O Si Si Si O O Si O O Si O O O O O Si O Si O O O O Si O Si Si O O O O Si O O O Si Si Si O O O Si Si Si Si O Si O O O O O O Si O O Si O O O O O O O O O Si O O Si O O Hf Hf O O O O Hf O Hf O O O O O O O Hf O O O O Hf Hf O O O Hf Hf O O Hf Hf O O O Hf O O O O O O O Hf Hf O Hf O O O O O O O O Hf O Hf O Hf Hf O O Hf O Hf O Hf O Hf Hf O Ta O O O O Sn O O Sn O O O Ta O O Ta Ta O O O O O O Ta Ta O O", "tags": "000101000001100001110101011000110100001110110110101011000011010011101011212221211122111211212222122122212211221122212211112211121211211221221111111111111111111111111111111", "positions_angstrom": [[4.517, 4.554, 6.37], [3.075, 4.313, 7.063], [4.161, 9.939, 6.387], [7.176, 9.087, 12.756], [8.043, 7.101, 6.452], [2.471, 5.636, 13.779], [4.951, 3.144, 5.713], [3.866, 0.668, 8.868], [1.1, 3.578, 8.73], [8.564, 9.489, 8.818], [5.426, 1.963, 6.73], [0.035, 10.065, 12.889], [7.047, 6.07, 16.333], [9.339, 2.092, 8.458], [1.422, 2.11, 6.622], [8.844, 5.83, 5.856], [1.598, 0.598, 7.203], [4.476, 0.708, 10.354], [3.463, 2.358, 15.071], [7.943, 8.563, 11.41], [9.036, 8.365, 6.514], [4.151, 4.886, 11.775], [6.899, 2.22, 7.296], [8.273, 5.087, 16.9], [2.257, 0.732, 8.682], [5.172, 6.082, 11.358], [8.933, 9.42, 10.404], [7.51, 6.721, 7.95], [4.508, 1.939, 8.084], [8.569, 0.456, 6.561], [2.108, 8.669, 11.814], [0.54, 8.691, 12.129], [5.689, 4.797, 7.476], [1.748, 4.131, 11.718], [2.621, 10.382, 6.167], [6.006, 6.187, 8.249], [9.541, 4.578, 6.571], [8.461, 1.982, 7.077], [4.387, 7.474, 11.731], [5.592, 6.075, 9.797], [10.352, 8.675, 10.65], [9.264, 9.726, 7.351], [2.945, 4.471, 12.751], [3.517, 8.546, 12.569], [1.624, 3.633, 7.177], [10.154, 4.501, 13.191], [9.715, 0.903, 12.405], [5.227, 0.574, 5.915], [6.524, 5.807, 12.179], [0.638, 4.596, 6.312], [3.244, 3.187, 13.709], [5.017, 7.252, 7.528], [6.699, 1.217, 15.317], [5.051, 0.592, 11.86], [9.304, 4.631, 8.205], [4.519, 5.859, 5.379], [5.155, 7.275, 5.902], [0.322, 10.137, 7.396], [8.59, 6.814, 14.15], [6.491, 10.413, 12.13], [6.736, 7.377, 5.518], [4.042, 10.069, 12.572], [4.384, 8.617, 5.48], [4.37, 9.854, 8.026], [0.278, 7.39, 13.043], [9.806, 3.695, 10.662], [0.259, 3.603, 11.978], [8.979, 3.137, 6.055], [8.173, 9.564, 13.989], [10.008, 3.449, 9.09], [0.373, 2.029, 12.312], [9.475, 5.069, 15.858], [3.636, 2.933, 23.101], [1.878, 6.647, 20.425], [8.879, 1.522, 22.616], [3.638, 1.561, 24.576], [1.889, 4.051, 22.799], [0.16, 0.119, 20.865], [0.137, 2.936, 23.096], [7.022, 2.62, 20.994], [5.334, 1.204, 20.484], [7.368, 9.404, 16.992], [5.384, 1.522, 22.615], [3.634, 6.82, 24.546], [8.812, 2.811, 19.279], [0.125, 7.907, 20.961], [1.048, 0.392, 18.491], [1.891, 9.308, 22.787], [5.39, 6.629, 20.463], [2.11, 2.331, 15.951], [7.136, 4.381, 24.62], [9.582, 0.77, 16.166], [3.633, 4.378, 24.621], [0.14, 8.191, 23.067], [5.384, 5.529, 24.185], [8.885, 4.048, 22.804], [4.684, 3.05, 15.916], [3.642, 9.617, 24.605], [8.889, 0.266, 24.193], [0.04, 9.248, 19.387], [5.384, 4.049, 22.809], [0.138, 4.381, 24.614], [7.139, 8.187, 23.072], [3.577, 3.957, 19.274], [0.136, 6.821, 24.539], [5.382, 6.776, 22.593], [3.579, 2.654, 20.957], [8.837, 6.563, 20.42], [5.394, 9.305, 22.79], [1.889, 6.78, 22.589], [7.134, 7.926, 20.894], [1.978, 2.694, 18.96], [7.134, 1.563, 24.577], [0.141, 9.618, 24.605], [0.138, 1.562, 24.566], [8.843, 1.273, 20.555], [3.64, 8.188, 23.069], [7.134, 6.821, 24.548], [7.044, 3.78, 19.265], [3.69, 7.907, 20.857], [8.802, 5.258, 18.465], [6.164, 8.151, 13.57], [8.88, 6.777, 22.59], [7.143, 9.618, 24.611], [7.212, 3.798, 17.135], [5.303, 5.042, 18.413], [8.895, 10.462, 18.978], [1.888, 5.529, 24.178], [5.306, 2.661, 19.077], [7.134, 2.935, 23.102], [0.223, 2.705, 20.914], [7.194, 9.252, 19.155], [8.886, 5.529, 24.18], [5.462, 7.85, 18.882], [7.084, 5.39, 20.493], [5.391, 0.267, 24.194], [1.892, 1.524, 22.614], [0.183, 3.9, 19.203], [8.889, 9.306, 22.788], [1.892, 0.267, 24.191], [3.445, 0.099, 20.331], [1.845, 1.325, 20.48], [3.823, 9.105, 18.902], [1.865, 5.193, 18.991], [7.994, 10.444, 15.641], [3.86, 0.802, 14.817], [8.584, 1.658, 13.329], [1.843, 8.217, 19.062], [1.064, 6.695, 15.627], [6.708, 6.28, 14.08], [4.912, 6.007, 15.011], [10.488, 5.444, 20.572], [6.8, 2.43, 13.744], [3.411, 8.011, 16.675], [7.143, 0.128, 20.755], [5.343, 2.08, 12.471], [5.416, 4.727, 16.444], [9.044, 0.453, 10.986], [3.488, 10.407, 17.38], [10.249, 6.045, 14.306], [3.097, 9.777, 15.7], [8.962, 7.95, 18.984], [10.459, 3.0, 17.368], [5.508, 10.351, 18.964], [1.352, 10.207, 15.738], [3.749, 5.396, 20.635], [6.694, 4.213, 14.545], [2.936, 6.532, 15.513], [0.741, 1.415, 16.913], [3.268, 8.272, 14.199], [3.431, 5.16, 16.721]]}, "structure_after_r2SCAN": {"cell_angstrom": [10.5, 10.5, 30.0], "elements": "Si O Si Si Si O O Si O O Si O O O O O Si O Si O O O O Si O Si Si O O O O Si O O O Si Si Si O O O Si Si Si Si O Si O O O O O O Si O O Si O O O O O O O O O Si O O Si O O Hf Hf O O O O Hf O Hf O O O O O O O Hf O O O O Hf Hf O O O Hf Hf O O Hf Hf O O O Hf O O O O O O O Hf Hf O Hf O O O O O O O O Hf O Hf O Hf Hf O O Hf O Hf O Hf O Hf Hf O Ta O O O O Sn O O Sn O O O Ta O O Ta Ta O O O O O O Ta Ta O O", "tags": "000101000001100001110101011000110100001110110110101011000011010011101011212221211122111211212222122122212211221122212211112211121211211221221111111111111111111111111111111", "positions_angstrom": [[4.517, 4.554, 6.37], [3.075, 4.313, 7.063], [4.161, 9.939, 6.387], [7.212, 8.99, 12.62], [8.043, 7.101, 6.452], [2.594, 5.441, 13.673], [4.951, 3.144, 5.713], [3.866, 0.668, 8.868], [1.1, 3.578, 8.73], [8.564, 9.489, 8.818], [5.426, 1.963, 6.73], [0.117, 9.959, 12.805], [7.048, 5.846, 16.351], [9.339, 2.092, 8.458], [1.422, 2.11, 6.622], [8.844, 5.83, 5.856], [1.598, 0.598, 7.203], [4.432, 0.732, 10.371], [3.489, 2.188, 14.904], [8.027, 8.408, 11.338], [9.036, 8.365, 6.514], [4.26, 4.662, 11.714], [6.899, 2.22, 7.296], [8.235, 4.753, 16.736], [2.257, 0.732, 8.682], [5.222, 5.919, 11.326], [8.983, 9.334, 10.368], [7.51, 6.721, 7.95], [4.508, 1.939, 8.084], [8.569, 0.456, 6.561], [2.149, 8.524, 11.726], [0.581, 8.579, 12.045], [5.689, 4.797, 7.476], [1.766, 4.069, 11.581], [2.621, 10.382, 6.167], [6.006, 6.187, 8.249], [9.541, 4.578, 6.571], [8.461, 1.982, 7.077], [4.39, 7.27, 11.711], [5.617, 6.005, 9.78], [10.411, 8.591, 10.561], [9.264, 9.726, 7.351], [2.99, 4.27, 12.611], [3.551, 8.397, 12.479], [1.624, 3.633, 7.177], [10.209, 4.394, 13.135], [9.791, 0.807, 12.358], [5.227, 0.574, 5.915], [6.593, 5.714, 12.125], [0.638, 4.596, 6.312], [3.146, 2.922, 13.508], [5.017, 7.252, 7.528], [6.902, 1.076, 15.366], [5.089, 0.487, 11.824], [9.304, 4.631, 8.205], [4.519, 5.859, 5.379], [5.155, 7.275, 5.902], [0.322, 10.137, 7.396], [8.601, 6.784, 14.209], [6.512, 10.244, 11.879], [6.736, 7.377, 5.518], [4.108, 9.905, 12.514], [4.384, 8.617, 5.48], [4.37, 9.854, 8.026], [0.28, 7.268, 12.953], [9.781, 3.657, 10.657], [0.297, 3.506, 11.908], [8.979, 3.137, 6.055], [8.207, 9.533, 13.811], [10.008, 3.449, 9.09], [0.454, 1.93, 12.204], [9.444, 4.826, 15.708], [3.363, 2.33, 22.781], [1.628, 6.02, 20.108], [8.606, 0.919, 22.296], [3.365, 0.958, 24.256], [1.616, 3.448, 22.479], [-0.13, -0.511, 20.619], [-0.136, 2.333, 22.777], [6.771, 2.015, 20.678], [5.066, 0.605, 20.158], [7.162, 8.959, 16.706], [5.111, 0.919, 22.295], [3.361, 6.217, 24.227], [8.559, 2.209, 18.928], [-0.142, 7.304, 20.646], [0.821, -0.232, 18.339], [1.618, 8.704, 22.467], [5.16, 6.023, 20.12], [2.225, 2.163, 15.89], [6.863, 3.778, 24.3], [9.699, 0.118, 16.2], [3.36, 3.775, 24.302], [-0.134, 7.588, 22.748], [5.111, 4.926, 23.865], [8.612, 3.445, 22.485], [4.761, 2.94, 15.598], [3.369, 9.014, 24.286], [8.616, -0.337, 23.873], [-0.23, 8.648, 19.087], [5.111, 3.446, 22.49], [-0.135, 3.778, 24.294], [6.866, 7.584, 22.752], [3.345, 3.353, 18.981], [-0.138, 6.218, 24.219], [5.109, 6.173, 22.273], [3.295, 2.085, 20.622], [8.636, 5.98, 20.134], [5.12, 8.702, 22.47], [1.616, 6.177, 22.269], [6.867, 7.322, 20.571], [1.756, 2.008, 18.58], [6.86, 0.96, 24.257], [-0.132, 9.015, 24.286], [-0.135, 0.959, 24.247], [8.582, 0.676, 20.235], [3.367, 7.585, 22.749], [6.86, 6.218, 24.228], [6.802, 3.19, 18.991], [3.444, 7.322, 20.511], [8.809, 4.728, 18.281], [6.206, 8.074, 13.469], [8.607, 6.174, 22.27], [6.87, 9.014, 24.291], [7.118, 3.504, 16.907], [5.14, 4.539, 18.282], [8.634, 9.866, 18.705], [1.615, 4.926, 23.858], [5.071, 2.083, 18.748], [6.861, 2.331, 22.782], [-0.029, 2.091, 20.575], [6.923, 8.664, 18.825], [8.613, 4.925, 23.86], [5.19, 7.274, 18.565], [6.897, 4.789, 20.202], [5.118, -0.337, 23.874], [1.619, 0.921, 22.294], [-0.082, 3.329, 18.897], [8.616, 8.703, 22.468], [1.619, -0.336, 23.872], [3.208, -0.483, 20.108], [1.555, 0.674, 20.188], [3.541, 8.542, 18.631], [1.631, 4.538, 18.674], [8.034, 10.122, 15.596], [4.024, 0.653, 14.76], [8.695, 1.627, 13.266], [1.576, 7.584, 18.743], [1.06, 6.537, 15.523], [6.743, 6.215, 14.009], [4.968, 5.972, 14.954], [10.309, 4.84, 20.338], [6.922, 2.293, 13.81], [3.394, 7.881, 16.542], [6.853, -0.464, 20.42], [5.435, 1.89, 12.586], [5.402, 4.578, 16.289], [9.082, 0.352, 10.969], [3.089, 10.242, 17.264], [10.231, 5.933, 14.233], [3.14, 9.656, 15.515], [8.688, 7.36, 18.674], [10.344, 2.463, 17.026], [5.217, 9.77, 18.619], [1.428, 10.154, 15.278], [3.481, 4.808, 20.328], [6.741, 4.145, 14.432], [2.938, 6.378, 15.348], [0.935, 0.994, 16.814], [3.284, 8.097, 14.096], [3.415, 5.001, 16.528]]}, "run_times": ["melt and quench of 2 cells with the learned potential PET-MAD, 64 runs (171 atoms): 2,475 to 5,397 s each on 4 vCPUs (AMD EPYC, Intel Xeon).", "r²SCAN relaxation, 128 runs (171 atoms): 139 to 2,448 s each on 16 vCPUs (AMD EPYC, Intel Xeon).", "HSE06 single point, 4 runs (171 atoms): 484 to 1,053 s each on 16 vCPUs (AMD EPYC, Intel Xeon)."]}